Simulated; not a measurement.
{"formula": "Pd3Au2Sn", "space_group": "Cmmm", "property": "orbital make-up of the electronic states", "method": {"name": "r²SCAN, with Löwdin's projections of the states", "program": "our DFT code", "known_error": "In our tests on 61 crystals, our DFT code and VASP agreed within 0.05 eV on a centre and 1 point on a share nine times in ten, but another choice of orbitals often changes a share by 10 to 60% of itself, and typically moves a centre by 0.1 eV, or by 0.3 for an early metal's d and 0.7 for a metal's p."}, "notes": ["Our DFT code projects the states on free atoms' orbitals, made orthogonal by Löwdin's method, and our own script averages over energy, so counts and shares are approximate.", "A shell's centre is the mean energy of the middle 80% of its filled states, over all its element's atoms, and its marks are the means around their 10% and 90% points. Its count includes its share of the bonds, so a formally empty shell has one too.", "Energies are from the Fermi level, and states are counted down to −12 eV, or −17 for Sn 5s and Sn 5p. A shell may have gaps between its marks, so its centre is a mean and needn't be a level. Weight in a distant band can pull a mark far out, and the centre too.", "Densities of states are of both spins, and are converged to about 5%, except beside narrow peaks and in dips. Those at the Fermi level are averaged over about 0.1 eV, so beside a steep edge they take in its tail.", "The rest of the states lies in shells that aren't named, such as most elements' outer s, or in no orbital, as between the atoms. Most metals' empty p shells aren't projected on, so their neighbours' counts and shares take in part of that weight.", "These states are calculated without spin–orbit coupling, which would split Au 5d and Sn 5p."], "structure": {"cell": {"a": 4.72, "b": 14.2, "c": 5.972}, "sites": [["Pd", "4k", 0, 0, 0.2516], ["Pd", "8n", 0, 0.3272, 0.2609], ["Au", "2b", 0.5, 0, 0], ["Au", "2c", 0.5, 0, 0.5], ["Au", "4i", 0, 0.1643, 0], ["Sn", "4j", 0, 0.1592, 0.5]], "relaxed_in": "r²SCAN", "starting_structure": "a calculated one from the Alexandria database"}, "values": {"filled_shells": {"Pd 4d": {"electrons_per_atom": 9.4, "centre_eV": -2.93, "lower_mark_eV": -5.3, "upper_mark_eV": -1.4}, "Au 5d": {"electrons_per_atom": 9.7, "centre_eV": -4.24, "lower_mark_eV": -5.7, "upper_mark_eV": -1.9}, "Sn 5s": {"electrons_per_atom": 1.4, "centre_eV": -8.37, "lower_mark_eV": -10.1, "upper_mark_eV": -2.4}, "Sn 5p": {"electrons_per_atom": 2.6, "centre_eV": -4.37, "lower_mark_eV": -6.8, "upper_mark_eV": -0.9}}, "states_at_the_fermi_level_per_eV_per_atom": 0.32, "mean_states_per_eV_per_atom_in_ranges_from_the_fermi_level": {"−1.5 to 0 eV": 0.57, "−0.3 to 0 eV": 0.31, "0 to 0.3 eV": 0.36, "0 to 1.5 eV": 0.34}, "shares_at_the_fermi_level_percent": {"Pd 4d": 38, "Sn 5p": 20, "Au 5d": 10, "Sn 5s": 5, "the rest": 28}, "states_at_the_fermi_level_per_eV_per_atom_of_its_element": {"Pd 4d": 0.24, "Au 5d": 0.091, "Sn 5s": 0.093, "Sn 5p": 0.37}}, "ground_state": {"method": "r²SCAN", "program": "our DFT code", "energy_above_hull_meV_per_atom": 32, "magnetic_order": "none"}, "notes_on_the_results": {"notes": ["Within 1.5 eV of the Fermi level the density of states, per eV and atom and averaged over about 0.1 eV, is highest (1.81) at the lower end of that range. Within 1.5 eV of the Fermi level it is lowest (0.28) at −0.45 eV."]}, "run_times": {"this_property": ["Our DFT code, r²SCAN single point with density of states (12 atoms, 384 k-points, 2,475-point k-mesh for the density of states): 40 s on 16 vCPUs (AMD EPYC)."]}}